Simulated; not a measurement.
{"material": "amorphous SiO₂/largely crystalline HfO₂ with an oxide layer of 75% Ti and 25% Sr", "family": "dipole layers between amorphous silica and largely crystalline hafnia", "design": {"dopant": "Ti", "codopant": "Sr", "share": 25}, "added_cations_1e14_per_cm2": {"Sr": 1.81, "Ti": 5.44}, "method": "Learned potentials made this structure. NEP89 quenched the two films, and PET-MAD relaxed them, and then, with every mass set to 25 u, melted the middle of the stack at 5000 K, held it at 3200 K for 4.5 ps, cooled it to 1400 K in 9 ps and then to 100 K, and relaxed it. r²SCAN at 500 eV (PAW, Γ point, dipole correction) then relaxed it for up to 12 steps, towards 0.12 eV/Å. Atoms tagged 0 stayed where the potentials put them, and those tagged 2 moved as one body. The undoped stacks' and crystalline oxides' values were calculated beforehand in the DFT code, with the same PAW files. A threshold shift is the vacuum step of a blank, which is the same stack with a layer of HfO₂, less this stack's.", "check_against_measurements": "This method missed its check: for six elements, differences between mean shifts were 0.32 V off, where 0.25 was allowed and predicting no change gives 0.44. That supports a large change's direction, and not its size. The other quantities are unchecked. Measured with Sr alone, in other stacks: the most negative of five caps of unknown dose (Kirsch et al., Applied Physics Letters, 2008), whose shifts were 0.25 to 0.6 V in size (Sivasubramani et al., VLSI Symposium 2007). Measured with Ti alone, in other stacks: about +0.25 V for 1 nm of its oxide (Maeng et al., Applied Physics Letters 96, 082905, 2010).", "limits": "There is no silicon channel, gate metal or fixed charge, and the layer was put at the interface by hand. The potentials have no explicit long-range electrostatics. PET-MAD's energies favour large dipoles more than r²SCAN's do, so it probably exaggerates differences between layers. The slab's free faces can set its gap. The melt's height is fixed by an assumed volume for each oxide, which the added thickness mostly repeats.", "note": "This is one small glass. Its step scatters from glass to glass by 0.6 to 1.2 V, depending on the layer, so only the mean of many is a prediction. A state's shares are as the DFT code divides it among the atoms, and another division would give other shares.", "zero_of_the_shifts": "The blank only adds HfO₂ to HfO₂, which should shift nothing, yet its vacuum step lies 0.26 ± 0.05 V from that of the stack with no layer, for an unknown cause. So the zero of these shifts is unsure by about that much, and those from the blank were mostly more negative than the measured ones.", "threshold_shift_of_all_cells_V": {"mean": -0.443, "standard_error": 0.079, "cells": 128, "mean_from_the_stack_with_no_layer": -0.178}, "r2SCAN": {"vacuum_step_hafnia_less_silica_eV": -0.721, "slab_gap_eV": 3.152, "highest_filled_state_shares": {"O": 0.95, "Si": 0.0, "Hf": 0.05, "Ti": 0.01, "Sr": 0.0}, "lowest_empty_state_shares": {"O": 0.2, "Si": 0.0, "Hf": 0.04, "Ti": 0.75, "Sr": 0.0}, "threshold_shift_V": -0.047, "largest_force_left_eV_per_angstrom": 0.065, "dopants": {"Sr": {"effective_coordination_number": 5.8, "oxygen_bond_angstrom": 2.602, "share_of_its_oxygens_on_Si": 0.43, "share_of_its_oxygens_on_Hf": 0.5}, "Ti": {"effective_coordination_number": 4.53, "oxygen_bond_angstrom": 1.886, "share_of_its_oxygens_on_Si": 0.12, "share_of_its_oxygens_on_Hf": 0.76}}, "Si_O_Si_bridges": 44, "oxygens_on_one_Si": 8, "O_O_bonds": 0}, "structure_from_the_learned_potentials": {"cell_angstrom": [10.5, 10.5, 29.0], "elements": "O Si Si O O Si Si O O Si O O O O O O Si Si O O O O O Si O O O O O Si O O Si Si Si O O O O O Si O Si O O Si O Si O O O O O O Si Si Si O Si O Si O O O O O Si Si Si O O O O O Hf O O O O O Hf O Hf O Hf O O O O Hf O O O O O Hf O Hf Hf O Hf O O Hf Hf O O O O Hf O O Hf O O Hf Hf O Hf Hf O Hf Hf O O O Hf O O O O Hf O Hf O O Hf Hf O O O O O O Ti Ti Sr O Ti O O Sr Ti O Ti O O O O O O O Ti O O O", "tags": "1000100101101101111100110000111110100111001011001001100111001011001001112222122121212212112222211222212112121122122112121111112121122112221111111111111111111111111111", "positions_angstrom": [[1.078, 3.425, 10.854], [0.858, 0.258, 6.605], [0.683, 7.931, 6.257], [0.767, 7.976, 7.887], [7.229, 1.845, 13.31], [5.648, 7.048, 6.512], [1.409, 3.101, 6.67], [4.206, 5.792, 12.372], [6.904, 7.275, 5.459], [3.135, 1.338, 12.059], [7.612, 7.46, 15.112], [8.52, 2.298, 8.133], [4.435, 1.471, 12.995], [6.391, 10.266, 12.005], [2.857, 6.079, 7.977], [8.966, 0.458, 11.81], [2.628, 6.177, 12.161], [7.441, 1.043, 11.953], [9.158, 6.056, 11.99], [1.96, 8.878, 10.17], [10.346, 3.455, 6.412], [1.143, 9.414, 5.723], [2.296, 2.495, 12.894], [9.491, 9.532, 11.256], [4.306, 6.373, 5.856], [8.108, 4.556, 6.911], [7.948, 8.412, 7.544], [8.141, 2.042, 5.659], [5.711, 7.826, 11.751], [7.912, 2.835, 9.591], [8.814, 3.749, 10.622], [2.275, 6.177, 10.568], [5.401, 6.258, 11.369], [8.178, 8.204, 5.923], [6.669, 8.953, 11.104], [1.36, 10.481, 8.128], [1.685, 6.778, 5.729], [2.945, 1.673, 10.47], [6.384, 9.31, 9.559], [2.459, 7.743, 12.607], [8.206, 0.493, 6.213], [6.148, 6.028, 7.66], [1.768, 0.147, 16.363], [6.993, 0.261, 7.308], [1.7, 5.076, 12.857], [1.808, 8.986, 11.784], [1.627, 2.932, 8.257], [8.802, 3.104, 6.736], [9.995, 9.543, 9.717], [5.395, 8.51, 7.241], [6.852, 3.969, 9.162], [10.051, 7.146, 17.702], [4.772, 6.292, 9.873], [9.749, 0.4, 6.727], [2.838, 5.842, 6.383], [2.229, 2.989, 9.77], [8.296, 5.308, 10.883], [6.737, 5.392, 11.483], [6.639, 9.308, 7.976], [1.596, 1.596, 6.037], [1.119, 3.601, 12.488], [2.412, 4.269, 6.097], [2.653, 10.284, 12.281], [7.185, 1.716, 10.489], [9.667, 7.594, 5.734], [8.064, 9.692, 5.218], [3.338, 5.671, 9.452], [0.899, 9.18, 8.978], [7.376, 5.182, 8.228], [8.276, 5.984, 9.352], [10.432, 3.216, 13.475], [3.43, 4.067, 9.642], [4.649, 6.556, 21.97], [4.319, 8.306, 23.781], [3.17, 10.056, 23.355], [7.128, 4.806, 23.735], [0.702, 4.981, 20.14], [9.572, 8.309, 23.778], [7.171, 10.06, 21.776], [0.301, 10.116, 18.461], [0.507, 1.306, 22.249], [9.076, 3.039, 18.431], [5.764, 4.806, 22.257], [0.794, 8.255, 20.066], [3.174, 3.056, 23.353], [1.876, 4.812, 23.731], [3.31, 4.792, 20.108], [7.176, 6.55, 21.774], [0.812, 1.378, 20.124], [7.165, 9.983, 19.557], [4.647, 3.056, 21.962], [4.645, 10.059, 21.971], [9.898, 6.56, 21.966], [1.874, 1.306, 23.721], [9.571, 4.812, 23.782], [4.758, 1.463, 18.263], [5.864, 8.234, 20.066], [8.427, 6.557, 23.358], [5.762, 1.308, 22.26], [9.569, 1.302, 23.777], [8.425, 3.057, 23.364], [6.065, 1.347, 20.071], [1.921, 3.06, 21.769], [2.386, 3.076, 19.685], [3.22, 4.88, 16.669], [7.177, 3.057, 21.777], [3.4, 1.27, 19.844], [9.897, 3.06, 21.973], [4.644, 4.16, 15.462], [3.725, 2.463, 14.766], [9.891, 10.056, 21.96], [7.13, 8.306, 23.727], [10.447, 2.999, 15.47], [1.921, 10.054, 21.768], [1.926, 6.556, 21.769], [10.24, 4.817, 18.34], [2.407, 6.432, 19.656], [4.316, 1.311, 23.781], [7.13, 6.541, 19.71], [3.173, 6.555, 23.356], [6.233, 4.758, 20.162], [7.369, 3.003, 19.585], [0.932, 7.125, 16.071], [2.082, 3.412, 15.551], [5.623, 10.074, 18.229], [3.255, 8.407, 19.258], [0.512, 4.81, 22.254], [2.737, 0.673, 15.146], [1.878, 8.308, 23.726], [5.286, 1.542, 15.76], [3.587, 3.144, 17.961], [8.425, 10.056, 23.357], [7.127, 1.311, 23.736], [2.074, 10.061, 19.581], [8.343, 5.278, 18.809], [4.318, 4.802, 23.776], [0.511, 8.31, 22.25], [5.759, 8.308, 22.257], [0.246, 9.09, 12.173], [8.591, 0.989, 19.536], [6.599, 7.204, 17.83], [8.474, 2.314, 15.765], [8.228, 9.353, 17.751], [4.1, 6.345, 18.015], [7.079, 1.404, 15.108], [8.732, 6.4, 13.846], [4.534, 9.607, 14.235], [8.472, 8.222, 19.991], [10.212, 1.505, 18.6], [10.317, 6.927, 14.512], [8.215, 8.528, 11.337], [7.004, 4.77, 16.435], [4.842, 8.034, 18.107], [6.29, 2.803, 17.982], [9.79, 8.546, 18.764], [0.47, 1.199, 16.478], [1.385, 9.078, 16.088], [8.196, 4.909, 14.408], [5.115, 8.48, 16.318], [10.197, 4.726, 16.323], [2.764, 0.239, 17.681], [7.109, 10.118, 15.215], [7.071, 8.598, 16.374], [1.617, 5.805, 17.86], [2.609, 6.342, 15.48], [0.924, 3.056, 18.282]]}, "structure_after_r2SCAN": {"cell_angstrom": [10.5, 10.5, 29.0], "elements": "O Si Si O O Si Si O O Si O O O O O O Si Si O O O O O Si O O O O O Si O O Si Si Si O O O O O Si O Si O O Si O Si O O O O O O Si Si Si O Si O Si O O O O O Si Si Si O O O O O Hf O O O O O Hf O Hf O Hf O O O O Hf O O O O O Hf O Hf Hf O Hf O O Hf Hf O O O O Hf O O Hf O O Hf Hf O Hf Hf O Hf Hf O O O Hf O O O O Hf O Hf O O Hf Hf O O O O O O Ti Ti Sr O Ti O O Sr Ti O Ti O O O O O O O Ti O O O", "tags": "1000100101101101111100110000111110100111001011001001100111001011001001112222122121212212112222211222212112121122122112121111112121122112221111111111111111111111111111", "positions_angstrom": [[1.266, 3.399, 10.756], [0.858, 0.258, 6.605], [0.683, 7.931, 6.257], [0.767, 7.976, 7.887], [7.368, 1.905, 13.434], [5.648, 7.048, 6.512], [1.409, 3.101, 6.67], [4.419, 5.776, 12.335], [6.904, 7.275, 5.459], [3.393, 1.27, 11.782], [8.03, 7.553, 14.683], [8.52, 2.298, 8.133], [4.766, 1.388, 12.598], [6.604, 10.255, 12.071], [2.857, 6.079, 7.977], [9.094, 0.495, 11.891], [2.829, 6.144, 12.156], [7.575, 1.102, 12.072], [9.552, 6.156, 11.638], [1.992, 8.781, 10.099], [10.346, 3.455, 6.412], [1.143, 9.414, 5.723], [2.662, 2.466, 12.645], [9.617, 9.588, 11.31], [4.306, 6.373, 5.856], [8.108, 4.556, 6.911], [7.948, 8.412, 7.544], [8.141, 2.042, 5.659], [5.821, 7.872, 11.713], [7.954, 2.86, 9.6], [8.94, 3.805, 10.5], [2.448, 6.129, 10.569], [5.58, 6.288, 11.322], [8.178, 8.204, 5.923], [6.831, 8.983, 11.11], [1.36, 10.481, 8.128], [1.685, 6.778, 5.729], [3.126, 1.615, 10.216], [6.481, 9.338, 9.575], [2.64, 7.734, 12.538], [8.206, 0.493, 6.213], [6.148, 6.028, 7.66], [2.211, -0.088, 15.943], [6.993, 0.261, 7.308], [1.916, 4.998, 12.798], [1.95, 8.954, 11.708], [1.627, 2.932, 8.257], [8.802, 3.104, 6.736], [10.043, 9.609, 9.75], [5.395, 8.51, 7.241], [6.852, 3.969, 9.162], [10.644, 6.97, 17.31], [4.91, 6.286, 9.842], [9.749, 0.4, 6.727], [2.838, 5.842, 6.383], [2.391, 2.974, 9.663], [8.512, 5.381, 10.738], [6.993, 5.54, 11.435], [6.639, 9.308, 7.976], [1.596, 1.596, 6.037], [1.412, 3.518, 12.369], [2.412, 4.269, 6.097], [2.874, 10.243, 12.041], [7.303, 1.782, 10.602], [9.667, 7.594, 5.734], [8.064, 9.692, 5.218], [3.467, 5.664, 9.413], [0.899, 9.18, 8.978], [7.376, 5.182, 8.228], [8.345, 6.022, 9.223], [10.769, 2.995, 13.328], [3.59, 4.051, 9.507], [5.178, 6.31, 21.501], [4.848, 8.06, 23.312], [3.699, 9.81, 22.886], [7.656, 4.56, 23.265], [1.273, 4.714, 19.673], [10.101, 8.063, 23.309], [7.699, 9.814, 21.306], [0.814, 9.905, 18.116], [1.035, 1.06, 21.779], [9.655, 2.983, 18.485], [6.292, 4.56, 21.787], [1.34, 7.985, 19.63], [3.702, 2.81, 22.883], [2.404, 4.566, 23.262], [3.843, 4.544, 19.658], [7.705, 6.304, 21.304], [1.298, 1.231, 19.642], [7.672, 9.74, 19.122], [5.175, 2.81, 21.493], [5.174, 9.813, 21.501], [10.426, 6.314, 21.496], [2.403, 1.06, 23.252], [10.1, 4.566, 23.312], [5.17, 1.18, 17.726], [6.37, 8.001, 19.622], [8.955, 6.311, 22.889], [6.29, 1.062, 21.79], [10.098, 1.056, 23.307], [8.953, 2.811, 22.894], [6.528, 1.099, 19.588], [2.45, 2.814, 21.299], [2.837, 2.887, 19.188], [3.788, 4.727, 16.264], [7.705, 2.811, 21.308], [3.85, 1.046, 19.376], [10.426, 2.814, 21.504], [5.218, 3.938, 15.092], [4.205, 2.283, 14.42], [10.419, 9.81, 21.491], [7.659, 8.06, 23.258], [11.041, 2.835, 15.291], [2.45, 9.808, 21.299], [2.454, 6.31, 21.299], [10.727, 4.709, 17.928], [2.976, 6.208, 19.229], [4.844, 1.065, 23.312], [7.645, 6.344, 19.225], [3.702, 6.309, 22.887], [6.809, 4.493, 19.627], [7.783, 2.709, 19.116], [1.43, 6.872, 15.664], [2.624, 3.266, 15.222], [6.18, 9.807, 17.751], [3.774, 8.208, 18.806], [1.04, 4.564, 21.785], [3.041, 0.53, 14.691], [2.406, 8.062, 23.256], [5.459, 1.19, 15.564], [4.123, 2.934, 17.551], [8.953, 9.81, 22.888], [7.656, 1.065, 23.267], [2.592, 9.85, 19.143], [8.819, 5.272, 18.099], [4.846, 4.556, 23.306], [1.039, 8.064, 21.781], [6.288, 8.062, 21.787], [0.412, 9.148, 12.173], [9.039, 0.758, 18.992], [7.087, 7.096, 17.37], [9.071, 2.303, 15.651], [8.774, 9.128, 17.38], [4.672, 6.111, 17.608], [7.478, 1.499, 15.301], [9.158, 6.503, 13.482], [4.789, 9.436, 13.908], [8.988, 7.978, 19.587], [10.676, 1.327, 18.166], [10.775, 6.911, 14.131], [8.366, 8.537, 11.369], [7.47, 4.891, 15.971], [5.323, 7.855, 17.651], [6.943, 2.333, 17.295], [10.332, 8.332, 18.389], [0.893, 0.904, 16.152], [1.906, 8.833, 15.694], [8.642, 4.987, 13.993], [5.54, 8.312, 15.877], [10.773, 4.678, 15.908], [3.268, 0.007, 17.215], [7.676, 10.255, 15.173], [7.525, 8.589, 16.04], [2.182, 5.591, 17.447], [3.14, 6.145, 15.037], [1.366, 2.868, 17.663]]}, "run_times": ["melt and quench of 2 cells with the learned potential PET-MAD, 64 runs (166 atoms): 2,059 to 6,243 s each on 4 vCPUs (AMD EPYC, Intel Xeon).", "r²SCAN relaxation, 128 runs (166 atoms): 95 to 902 s each on 16 vCPUs (AMD EPYC, Intel Xeon).", "HSE06 single point, 4 runs (166 atoms): 474 to 616 s each on 16 vCPUs (AMD EPYC)."]}